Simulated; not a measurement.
{"material": "Pt(001) on O-ended PdCoO₂(0001) (delafossite structure)", "family": "metal films on metallic oxides", "design": {"metal": "Pt(001)", "substrate": "PdCoO2(0001):O"}, "interface": "Pt(001) on O-ended PdCoO₂(0001) (delafossite structure)", "metal_structure": "fcc", "model": "A clean film on a clean face, at 0 K. It is strained to a common cell with at least six of its atoms to a layer, and never to a smaller one or a multiple of that, even where the two lattices match, so it usually meets the face at many different sites. The work of adhesion is the work to part them, or twice the metal's surface energy if that is less. The contact angle follows from it by the Young–Dupré equation.", "method": "r²SCAN+rVV10 with PAW at 450 eV, in the DFT code. The learned potential PET-MAD searched for the face's reconstruction and the film's placing, and DFT relaxed the lowest that it found, with the ceramic's lower half held and the film's outer layers rigid. There is no dipole correction. Each material's crystal and surface energy, and an insulator's band edges, were calculated once beforehand, and aren't among this design's timed runs.", "check_against_measurements": {"summary": "No measurement of wetting was found for these crystals, so the values are unchecked. On insulating oxides and halides, the same method's changes were 0.73 J/m² off, against 0.84 for predicting none.", "properties": {}}, "warnings": ["This face's ending names its highest atoms, or an ionic crystal's highest cation, which needn't make up its whole outer plane."], "caution": "Some of these results are doubtful; see the notes after them.", "work_of_adhesion_J_per_m2": 2.89, "work_to_part_J_per_m2": 2.89, "work_to_part_before_sides_relax_J_per_m2": 3.41, "work_to_part_by_PET_MAD_J_per_m2": 1.93, "given_back_as_sides_relax_J_per_m2": {"film": 0.38, "ceramic": 0.14}, "contact_angle_degrees": 81, "metal_surface_energy_J_per_m2": 2.5, "ceramic_surface_energy_mean_of_both_faces_J_per_m2": 2.5, "first_layer_above_highest_ceramic_atom_angstrom": 2.01, "first_layer_to_nearest_ceramic_atom": {"Pt–Pd": {"least_angstrom": 6.13, "mean_angstrom": 6.18, "film_atoms": 11, "film_atoms_near_the_least": 11, "near_means_within_angstrom": 0.35}, "Pt–O": {"least_angstrom": 2.05, "mean_angstrom": 2.07, "film_atoms": 11, "film_atoms_near_the_least": 11, "near_means_within_angstrom": 0.35}, "Pt–Co": {"least_angstrom": 3.37, "mean_angstrom": 3.41, "film_atoms": 11, "film_atoms_near_the_least": 11, "near_means_within_angstrom": 0.35}}, "in_the_top_angstrom_of_a_cell_of_the_bare_face": "1 O and 1 Co", "area_angstrom2": 82.3, "film_principal_strains": [0.0136, -0.0424], "angle_as_laid_between_film_shortest_in_plane_bond_and_face_shortest_repeat_degrees": 13.9, "k_mesh": [3, 3, 1], "crystals": ["PdCoO₂ is indexed in R-3m, with a = 2.814 Å, c = 17.721 Å, as DFT relaxed it. It started from the Materials Project's entry mp-18919, which PET-MAD relaxed first."], "registry": "Every atom of the first layer ends atop one O of the ceramic, within 0.16 Å sideways.", "structure_relaxed_by_PET_MAD": {"cell_angstrom": [[-8.441, 0.0, 0.0], [2.814, -9.747, 0.0], [0.0, 0.0, 29.255]], "elements": ["Pd", "Pd", "Pd", "Pd", "Pd", "Pd", "Pd", "Pd", "Pd", "Pd", "Pd", "Pd", "O", "O", "O", "O", "O", "O", "O", "O", "O", "O", "O", "O", "Co", "Co", "Co", "Co", "Co", "Co", "Co", "Co", "Co", "Co", "Co", "Co", "O", "O", "O", "O", "O", "O", "O", "O", "O", "O", "O", "O", "Pd", "Pd", "Pd", "Pd", "Pd", "Pd", "Pd", "Pd", "Pd", "Pd", "Pd", "Pd", "O", "O", "O", "O", "O", "O", "O", "O", "O", "O", "O", "O", "Co", "Co", "Co", "Co", "Co", "Co", "Co", "Co", "Co", "Co", "Co", "Co", "O", "O", "O", "O", "O", "O", "O", "O", "O", "O", "O", "O", "Pt", "Pt", "Pt", "Pt", "Pt", "Pt", "Pt", "Pt", "Pt", "Pt", "Pt", "Pt", "Pt", "Pt", "Pt", "Pt", "Pt", "Pt", "Pt", "Pt", "Pt", "Pt", "Pt", "Pt", "Pt", "Pt", "Pt", "Pt", "Pt", "Pt", "Pt", "Pt", "Pt", "Pt", "Pt", "Pt", "Pt", "Pt", "Pt", "Pt", "Pt", "Pt", "Pt", "Pt"], "positions_angstrom": [[-2.811, -6.494, 5.5], [-4.218, -4.057, 5.5], [-5.625, -1.62, 5.5], [0.003, -6.494, 5.5], [-1.404, -4.057, 5.5], [-2.811, -1.62, 5.5], [-1.404, -8.931, 5.5], [-5.625, -6.494, 5.5], [-7.032, -4.057, 5.5], [0.003, -1.62, 5.5], [1.41, -8.931, 5.5], [-4.218, -8.931, 5.5], [-2.813, -6.498, 7.548], [-4.22, -4.061, 7.548], [-5.627, -1.624, 7.548], [0.001, -6.498, 7.548], [-1.406, -4.061, 7.548], [-2.813, -1.624, 7.548], [-1.406, -8.934, 7.548], [-5.627, -6.498, 7.548], [-7.034, -4.061, 7.548], [0.001, -1.624, 7.548], [1.407, -8.934, 7.548], [-4.22, -8.934, 7.548], [-4.22, -7.31, 8.507], [-5.627, -4.873, 8.507], [-7.034, -2.436, 8.507], [-1.406, -7.31, 8.507], [-2.813, -4.873, 8.507], [-4.22, -2.436, 8.507], [-2.813, -9.747, 8.507], [1.407, -7.31, 8.507], [0.0, -4.873, 8.507], [-1.406, -2.436, 8.507], [0.0, -9.747, 8.507], [-5.627, -9.747, 8.507], [-4.221, -5.686, 9.472], [-5.627, -3.249, 9.472], [-7.034, -0.812, 9.472], [-1.407, -5.686, 9.472], [-2.814, -3.249, 9.472], [-4.22, -0.812, 9.472], [-2.814, -8.123, 9.472], [1.407, -5.686, 9.472], [0.0, -3.249, 9.472], [-1.407, -0.812, 9.472], [0.0, -8.123, 9.472], [-5.627, -8.123, 9.472], [-4.23, -5.682, 11.466], [-5.629, -3.248, 11.479], [-7.041, -0.821, 11.466], [-1.413, -5.685, 11.459], [-2.829, -3.25, 11.474], [-4.232, -0.818, 11.472], [-2.823, -8.125, 11.458], [1.401, -5.683, 11.465], [-0.004, -3.252, 11.467], [-1.42, -0.821, 11.466], [-0.011, -8.13, 11.462], [-5.642, -8.125, 11.459], [-4.24, -5.677, 13.461], [-5.631, -3.248, 13.486], [-7.046, -0.829, 13.459], [-1.42, -5.685, 13.443], [-2.842, -3.252, 13.474], [-4.244, -0.822, 13.475], [-2.833, -8.124, 13.443], [1.4, -5.678, 13.456], [-0.005, -3.252, 13.459], [-1.436, -0.829, 13.461], [-0.023, -8.133, 13.448], [-5.657, -8.127, 13.444], [-2.828, -6.498, 14.397], [-4.236, -4.066, 14.45], [-5.646, -1.63, 14.448], [-0.014, -6.479, 14.406], [-1.402, -4.077, 14.416], [-2.84, -1.637, 14.44], [-1.43, -8.932, 14.411], [-5.646, -6.5, 14.41], [-7.062, -4.074, 14.44], [-0.019, -1.634, 14.416], [1.376, -8.941, 14.406], [-4.245, -8.939, 14.394], [-4.234, -7.315, 15.337], [-5.652, -4.896, 15.418], [-7.059, -2.436, 15.41], [-1.414, -7.292, 15.354], [-2.798, -4.889, 15.385], [-4.241, -2.452, 15.427], [-2.845, -9.722, 15.375], [1.387, -7.311, 15.371], [-0.016, -4.882, 15.35], [-1.415, -2.455, 15.389], [-0.039, -9.745, 15.378], [-5.654, -9.753, 15.343], [-7.027, -12.174, 17.444], [-11.101, -4.889, 17.431], [-7.046, -7.337, 17.437], [-8.43, -9.698, 17.458], [-9.84, -12.245, 17.562], [-11.405, -14.672, 17.483], [-9.835, -7.267, 17.414], [-11.26, -9.719, 17.44], [-4.257, -12.238, 17.49], [-12.669, -7.269, 17.384], [-5.596, -9.771, 17.397], [-5.744, -12.522, 19.708], [-6.582, -15.156, 19.484], [-6.788, -6.09, 19.708], [-7.445, -8.767, 19.712], [-8.224, -11.444, 19.706], [-9.056, -14.104, 19.799], [-10.079, -8.026, 19.813], [-10.804, -10.659, 19.785], [-11.61, -13.251, 19.717], [-12.63, -7.032, 19.857], [-13.341, -9.732, 19.817], [-7.371, -13.262, 21.792], [-10.952, -6.173, 21.792], [-8.394, -7.059, 21.792], [-9.162, -9.718, 21.792], [-9.929, -12.376, 21.792], [-10.696, -15.034, 21.792], [-11.72, -8.832, 21.792], [-12.487, -11.49, 21.792], [-4.813, -14.148, 21.792], [-14.278, -7.946, 21.792], [-6.604, -10.604, 21.792], [-5.708, -12.376, 23.755], [-6.476, -15.034, 23.755], [-6.732, -6.173, 23.755], [-7.499, -8.832, 23.755], [-8.266, -11.49, 23.755], [-9.034, -14.148, 23.755], [-10.057, -7.946, 23.755], [-10.824, -10.604, 23.755], [-11.592, -13.262, 23.755], [-12.615, -7.059, 23.755], [-13.382, -9.718, 23.755]]}, "structure_relaxed_by_DFT": {"cell_angstrom": [[-8.441, 0.0, 0.0], [2.814, -9.747, 0.0], [0.0, 0.0, 29.255]], "elements": ["Pd", "Pd", "Pd", "Pd", "Pd", "Pd", "Pd", "Pd", "Pd", "Pd", "Pd", "Pd", "O", "O", "O", "O", "O", "O", "O", "O", "O", "O", "O", "O", "Co", "Co", "Co", "Co", "Co", "Co", "Co", "Co", "Co", "Co", "Co", "Co", "O", "O", "O", "O", "O", "O", "O", "O", "O", "O", "O", "O", "Pd", "Pd", "Pd", "Pd", "Pd", "Pd", "Pd", "Pd", "Pd", "Pd", "Pd", "Pd", "O", "O", "O", "O", "O", "O", "O", "O", "O", "O", "O", "O", "Co", "Co", "Co", "Co", "Co", "Co", "Co", "Co", "Co", "Co", "Co", "Co", "O", "O", "O", "O", "O", "O", "O", "O", "O", "O", "O", "O", "Pt", "Pt", "Pt", "Pt", "Pt", "Pt", "Pt", "Pt", "Pt", "Pt", "Pt", "Pt", "Pt", "Pt", "Pt", "Pt", "Pt", "Pt", "Pt", "Pt", "Pt", "Pt", "Pt", "Pt", "Pt", "Pt", "Pt", "Pt", "Pt", "Pt", "Pt", "Pt", "Pt", "Pt", "Pt", "Pt", "Pt", "Pt", "Pt", "Pt", "Pt", "Pt", "Pt", "Pt"], "positions_angstrom": [[-2.811, -6.494, 5.5], [-4.218, -4.057, 5.5], [-5.625, -1.62, 5.5], [0.003, -6.494, 5.5], [-1.404, -4.057, 5.5], [-2.811, -1.62, 5.5], [-1.404, -8.931, 5.5], [-5.625, -6.494, 5.5], [-7.032, -4.057, 5.5], [0.003, -1.62, 5.5], [1.41, -8.931, 5.5], [-4.218, -8.931, 5.5], [-2.813, -6.498, 7.548], [-4.22, -4.061, 7.548], [-5.627, -1.624, 7.548], [0.001, -6.498, 7.548], [-1.406, -4.061, 7.548], [-2.813, -1.624, 7.548], [-1.406, -8.934, 7.548], [-5.627, -6.498, 7.548], [-7.034, -4.061, 7.548], [0.001, -1.624, 7.548], [1.407, -8.934, 7.548], [-4.22, -8.934, 7.548], [-4.22, -7.31, 8.507], [-5.627, -4.873, 8.507], [-7.034, -2.436, 8.507], [-1.406, -7.31, 8.507], [-2.813, -4.873, 8.507], [-4.22, -2.436, 8.507], [-2.813, -9.747, 8.507], [1.407, -7.31, 8.507], [0.0, -4.873, 8.507], [-1.406, -2.436, 8.507], [0.0, -9.747, 8.507], [-5.627, -9.747, 8.507], [-4.221, -5.686, 9.472], [-5.627, -3.249, 9.472], [-7.034, -0.812, 9.472], [-1.407, -5.686, 9.472], [-2.814, -3.249, 9.472], [-4.22, -0.812, 9.472], [-2.814, -8.123, 9.472], [1.407, -5.686, 9.472], [0.0, -3.249, 9.472], [-1.407, -0.812, 9.472], [0.0, -8.123, 9.472], [-5.627, -8.123, 9.472], [-4.22, -5.688, 11.466], [-5.618, -3.257, 11.478], [-7.031, -0.828, 11.463], [-1.401, -5.692, 11.461], [-2.818, -3.257, 11.474], [-4.219, -0.825, 11.469], [-2.811, -8.131, 11.457], [1.412, -5.689, 11.467], [0.006, -3.259, 11.468], [-1.409, -0.826, 11.465], [0.002, -8.135, 11.464], [-5.631, -8.129, 11.459], [-4.22, -5.689, 13.457], [-5.612, -3.27, 13.481], [-7.028, -0.846, 13.449], [-1.394, -5.696, 13.444], [-2.82, -3.269, 13.471], [-4.218, -0.84, 13.464], [-2.806, -8.137, 13.435], [1.417, -5.692, 13.457], [0.012, -3.27, 13.458], [-1.414, -0.84, 13.456], [0.005, -8.139, 13.449], [-5.636, -8.134, 13.441], [-2.802, -6.512, 14.398], [-4.213, -4.082, 14.45], [-5.624, -1.648, 14.435], [0.008, -6.492, 14.414], [-1.382, -4.092, 14.421], [-2.814, -1.651, 14.435], [-1.402, -8.947, 14.404], [-5.624, -6.513, 14.414], [-7.044, -4.09, 14.44], [0.001, -1.647, 14.415], [1.404, -8.952, 14.408], [-4.22, -8.952, 14.386], [-4.211, -7.332, 15.333], [-5.632, -4.902, 15.417], [-7.036, -2.454, 15.4], [-1.396, -7.313, 15.352], [-2.776, -4.911, 15.389], [-4.222, -2.464, 15.431], [-2.818, -9.744, 15.351], [1.408, -7.324, 15.383], [0.003, -4.894, 15.371], [-1.397, -2.47, 15.393], [-0.008, -9.763, 15.38], [-5.626, -9.766, 15.343], [-7.006, -12.186, 17.458], [-11.085, -4.903, 17.45], [-7.034, -7.354, 17.455], [-8.372, -9.735, 17.446], [-9.842, -12.257, 17.533], [-11.41, -14.691, 17.481], [-9.848, -7.333, 17.417], [-11.215, -9.78, 17.396], [-4.268, -12.258, 17.462], [-12.633, -7.292, 17.381], [-5.542, -9.775, 17.396], [-5.721, -12.388, 19.741], [-6.508, -15.028, 19.534], [-6.759, -6.074, 19.726], [-7.529, -8.756, 19.728], [-8.309, -11.454, 19.705], [-9.063, -14.116, 19.801], [-10.085, -7.909, 19.843], [-10.856, -10.541, 19.788], [-11.575, -13.18, 19.708], [-12.644, -7.025, 19.845], [-13.418, -9.684, 19.83], [-7.396, -13.222, 21.757], [-10.977, -6.134, 21.757], [-8.419, -7.02, 21.757], [-9.186, -9.678, 21.757], [-9.954, -12.336, 21.757], [-10.721, -14.994, 21.757], [-11.744, -8.792, 21.757], [-12.512, -11.45, 21.757], [-4.838, -14.108, 21.757], [-14.302, -7.906, 21.757], [-6.628, -10.564, 21.757], [-5.733, -12.336, 23.72], [-6.5, -14.994, 23.72], [-6.756, -6.134, 23.72], [-7.524, -8.792, 23.72], [-8.291, -11.45, 23.72], [-9.058, -14.108, 23.72], [-10.082, -7.906, 23.72], [-10.849, -10.564, 23.72], [-11.616, -13.222, 23.72], [-12.64, -7.02, 23.72], [-13.407, -9.678, 23.72]]}, "notes_on_the_results": {"known_limit": "There is no Hubbard U, and no spin unless the metal is a magnet, so the oxide's metal ions at the cut face may be poorly described. ", "warnings": ["The first layer's atoms have moved sideways against one another by 1.0 Å in rms, so that layer has turned or rearranged under the rest of the film, and the results are for that structure. In PET-MAD this placing takes 1.93 J/m² to part, against a median of 1.93 for all 16.", "Relaxed from where they part, the two sides would give 3.14 J/m². The work to part is less, since a side lies lower when it's relaxed as it was first made."]}, "run_times": ["search of a film's placings with PET-MAD (140 atoms): 209 s on 16 vCPUs (AMD EPYC).", "r²SCAN+rVV10 relaxation of a slab, 5 runs (44 to 140 atoms): 48 to 1,150 s each on 16 vCPUs (AMD EPYC, Intel Xeon)."]}